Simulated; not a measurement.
{"formula": "ScInCrCl6", "space_group": "C2", "property": "refractive index and optical absorption", "method": {"name": "r²SCAN+U+rVV10 by independent particles, moved to HSE06's gap, without excitons, local fields, phonons or spin–orbit coupling", "program": "dft", "known_error": "We have no test on magnets, and in our tests on 54 other crystals with direct gaps over 1.2 eV, it missed the refractive index measured below the gap by 3% on average."}, "notes": ["In a magnet one shift for all transitions is crude, and those within an ion's own shell, which colour many such crystals, are missing.", "Spin–orbit coupling, which is left out, may change the gap and this spectrum.", "The onsets share the error of HSE06's gap. In our tests on 44 magnetic insulators of 3d metals, HSE06 missed the measured gap, mostly an edge of absorption, by 0.7 eV on average, and was usually too wide.", "Coordinates of k are in the reciprocal axes of the conventional cell.", "The remaining notes are on the crystal's structure and ground state.", "In our tests on five chlorides and bromides, the gap in r²SCAN with a U was up to 1.5 eV too narrow.", "r²SCAN+U+rVV10 can choose the wrong magnetic order, or give one to a crystal that really has none."], "caution": "The crystal's structure or ground state is in some doubt; see the notes after the results.", "values": {"refractive_index_at_long_wavelengths": 1.86, "electronic_permittivity": 3.44, "refractive_index_at_589_nm": 1.91, "refractive_index_at_589_nm_by_polarisation": {"at 25° from a": 1.88, "along b": 1.91, "at 28° from c": 1.93}, "birefringence_at_long_wavelengths": 0.041, "birefringence_at_589_nm": 0.049, "abbe_number": 21, "onset_of_direct_absorption_at_1_per_μm_eV": 3.13, "onset_above_band_gap_eV": 0.1, "onset_of_direct_absorption_at_10_per_μm_eV": 4.48, "direct_absorption_at_589_nm_per_μm": 0, "efficiency_of_an_ideal_solar_cell_0.5_μm_thick_by_direct_absorption_percent": 1.7}, "structure": {"cell": {"a": 6.696, "b": 10.919, "c": 6.802, "beta": 92.97}, "sites": [["Sc", "2a", 0, 0, 0], ["In", "2b", 0, 0.6694, 0.5], ["Cr", "2a", 0, 0.3389, 0], ["Cl", "4c", 0.1231, 0.1777, 0.2126], ["Cl", "4c", 0.1728, 0.8606, 0.2315], ["Cl", "4c", 0.1877, 0.491, 0.1906]], "relaxed_in": "r²SCAN+U+rVV10 (U = 1 eV on Cr)", "starting_structure": "a calculated one from the Alexandria database"}, "ground_state": {"method": "r²SCAN+U+rVV10", "program": "dft", "energy_above_hull_meV_per_atom": 24, "magnetic_order": "ferromagnetic", "kind_of_order_is_decided_in_this_method": false}, "notes_on_the_results": {"notes": ["Every transition is moved up by 1.55 eV, which makes the least direct gap 3.13 eV, as in HSE06. The band gap in HSE06 is 3.03 eV, and without phonons nothing is absorbed between the two.", "The transition across r²SCAN+U+rVV10's least direct gap, at a point near k = (0.36, 0, −0.31), is weak: its Kane energy 2|p|²/m is 0.02 eV, as a mean over polarisations. No transition at that point up to 3.0 eV higher has a mean Kane energy of 1 eV.", "The polarisations' onsets lie close together: their spread, from where one reaches 1 per μm to where all do, is 0.01 eV.", "Up to 10 eV, the mean ε₂, smoothed by 0.1 eV, has peaks of 0.49 at 3.9 eV, 2.3 at 4.8 eV, 5.0 at 6.5 eV and 3.6 at 7.9 eV.", "Sunlight (AM1.5G) offers 1.7 mA/cm² above the band gap of 3.03 eV, of which a film 500 nm thick on a mirror, with no reflection at its front, absorbs 0.7 by direct transitions. With only the radiative loss of a perfect absorber with that gap, a film's efficiency would be 1.7%.", "The remaining notes are on the crystal's structure and ground state.", "The magnetic order is undecided, since the lowest states are too close to rank with confidence.", "The gap depends on the order: in r²SCAN+U+rVV10 and on the same k-points, another state, with opposed spins and no net moment, has a gap that is 0.10 eV wider."]}, "run_times": {"this_property": ["HSE06 single point with band energies (9 atoms, 32 k-points, bands at 5 k-points, spin-polarised): 43 s on 16 vCPUs (Intel Xeon).", "r²SCAN+U+rVV10 single point with independent-particle optics (9 atoms, 192 k-points, 96-point k-mesh for the optics, 97 bands, k·p interpolation between the k-points, spin-polarised): 42 s on 16 vCPUs (Intel Xeon).", "r²SCAN+U+rVV10 single point with independent-particle optics (9 atoms, 192 k-points, 1 k-point for the optics, 27 empty bands, spin-polarised): 76 s on 16 vCPUs (Intel Xeon).", "Together these used 43 vCPU-minutes."]}}